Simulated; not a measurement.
{"formula": "TlHgPS4", "space_group": "P2_1/m", "property": "refractive index and optical absorption", "method": {"name": "r²SCAN+rVV10 by independent particles, moved to HSE06's gap, without excitons, local fields, phonons or spin–orbit coupling", "program": "dft", "known_error": "In our tests on 54 crystals with direct gaps over 1.2 eV, it missed the refractive index measured below the gap by 3% on average, while Abbe numbers were about a quarter too high, and absorption near the edge was often only half the measured."}, "notes": ["Local fields, which are strong in a molecule or a molecular ion, would lower the index most along its bonds, and can halve the birefringence. If p, d or f levels of Tl and Hg form a band edge, spin–orbit coupling mixes them, which can brighten a weak or forbidden transition, though not one that parity forbids, and can shrink the spread between polarisations.", "The onsets share the error of HSE06's gap. In our tests on 150 semiconductors to which it gave 1 to 4 eV, HSE06 missed the measured gap by 0.3 eV on average, and was up to about 1 eV too narrow in ionic ones.", "Coordinates of k are in the reciprocal axes of the conventional cell.", "The remaining notes are on the crystal's structure and ground state.", "The gap in r²SCAN+rVV10 is typically 20 to 30% too narrow, by our tests."], "caution": "The crystal's structure or ground state is in some doubt; see the notes after the results.", "values": {"refractive_index_at_long_wavelengths": 2.56, "electronic_permittivity": 6.53, "refractive_index_at_589_nm": 2.77, "refractive_index_at_589_nm_by_polarisation": {"at 47° from a": 2.66, "along b": 2.74, "at 30° from c": 2.9}, "birefringence_at_long_wavelengths": 0.184, "birefringence_at_589_nm": 0.238, "abbe_number": null, "onset_of_direct_absorption_at_1_per_μm_eV": 2.47, "onset_above_band_gap_eV": 0.48, "onset_of_direct_absorption_at_10_per_μm_eV": 3.09, "direct_absorption_at_589_nm_per_μm": 0, "efficiency_of_an_ideal_solar_cell_0.5_μm_thick_by_direct_absorption_percent": 10.3}, "structure": {"cell": {"a": 6.111, "b": 6.814, "c": 8.508, "beta": 106.62}, "sites": [["Tl", "2e", 0.2318, 0.25, 0.07], ["Hg", "2e", 0.2307, 0.25, 0.5492], ["P", "2e", 0.8111, 0.25, 0.6994], ["S", "2e", 0.5823, 0.25, 0.4665], ["S", "2e", 0.6675, 0.25, 0.8827], ["S", "4f", 0.0313, 0.0139, 0.7181]], "relaxed_in": "r²SCAN+rVV10", "starting_structure": "a calculated one from the Alexandria database"}, "ground_state": {"method": "r²SCAN+rVV10", "program": "dft", "energy_above_hull_meV_per_atom": 38, "magnetic_order": "none"}, "notes_on_the_results": {"notes": ["Every transition is moved up by 0.66 eV, which makes the least direct gap 2.11 eV, as in HSE06. The band gap in HSE06 is 1.99 eV, and without phonons nothing is absorbed between the two.", "The transition across r²SCAN+rVV10's least direct gap, at the zone-boundary point k = (0, 0, 0.5), is forbidden or nearly so: its Kane energy 2|p|²/m is under 0.01 eV. The first transition at that point whose mean Kane energy is 1 eV or more lies 1.09 eV higher.", "Direct absorption that is under 1 per μm, but can still matter in a thick piece, begins at the least direct gap of 2.11 eV.", "Some polarisation reaches 1 per μm at 2.43 eV, and at 2.58 eV all of them do, a spread of 0.15 eV. The first polarisation lies along c and the last nearly perpendicular to the bc plane, 81° apart.", "Up to 9 eV, the mean ε₂, smoothed by 0.1 eV, has peaks of 4.4 at 3.4 eV and 11 at 5.2 eV.", "The mean index rises by 0.2291 from 656 to 486 nm, for an Abbe number of 7.7, which doesn't count, since the crystal absorbs at or near those wavelengths.", "Sunlight (AM1.5G) offers 14.9 mA/cm² above the band gap of 1.99 eV, of which a film 500 nm thick on a mirror, with no reflection at its front, absorbs 6.7 by direct transitions. With only the radiative loss of a perfect absorber with that gap, a film's efficiency would be 10.3%.", "Spin–orbit coupling, which is left out, narrows the band gap by 0.05 eV, but hardly changes the least direct one. The absorption at 589 nm could then be much stronger.", "The remaining notes are on the crystal's structure and ground state.", "The crystal's relaxation moved far from the starting structure.", "The crystal's strongest bonds, judged by their lengths, formed layers before its relaxation, and now form a three-dimensional network."]}, "run_times": {"this_property": ["HSE06 single point with band energies (14 atoms, 54 k-points, bands at 6 k-points): 29 s on 16 vCPUs (Intel Xeon).", "r²SCAN+rVV10 single point with independent-particle optics (14 atoms, 48 k-points, 24-point k-mesh for the optics, 125 bands, k·p interpolation between the k-points): 32 s on 4 vCPUs (AMD EPYC).", "r²SCAN+rVV10 single point with independent-particle optics (14 atoms, 48 k-points, 1 k-point for the optics, 21 empty bands): 16 s on 4 vCPUs (AMD EPYC).", "Together these used 11 vCPU-minutes."]}}